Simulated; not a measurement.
{"formula": "K3Ga2(PO4)3", "space_group": "Pna2_1", "property": "refractive index and optical absorption", "method": {"name": "r²SCAN by independent particles, moved to HSE06's gap, without excitons, local fields, phonons or spin–orbit coupling", "program": "dft", "known_error": "In our tests on 54 crystals with direct gaps over 1.2 eV, it missed the refractive index measured below the gap by 3% on average, while Abbe numbers were about a quarter too high, and absorption near the edge was often only half the measured."}, "notes": ["The remaining notes are on the crystal's structure and ground state.", "The gap in r²SCAN is typically 20 to 30% too narrow, by our tests."], "structure": {"cell": {"a": 8.697, "b": 17.047, "c": 8.424}, "sites": [["K", "4a", 0.0084, 0.098, 0], ["K", "4a", 0.0478, 0.8527, 0.0281], ["K", "4a", 0.1804, 0.4902, 0.726], ["Ga", "4a", 0.1319, 0.3321, 0.1839], ["Ga", "4a", 0.1535, 0.6595, 0.197], ["P", "4a", 0.1517, 0.2853, 0.837], ["P", "4a", 0.2043, 0.6867, 0.8282], ["P", "4a", 0.2379, 0.9974, 0.7565], ["O", "4a", 0.0312, 0.29, 0.701], ["O", "4a", 0.0355, 0.6576, 0.8133], ["O", "4a", 0.0602, 0.2955, 0.9944], ["O", "4a", 0.0933, 0.0353, 0.6937], ["O", "4a", 0.1209, 0.556, 0.2319], ["O", "4a", 0.1822, 0.1333, 0.2509], ["O", "4a", 0.209, 0.1987, 0.8406], ["O", "4a", 0.2098, 0.7728, 0.7652], ["O", "4a", 0.219, 0.4268, 0.1438], ["O", "4a", 0.2214, 0.8435, 0.3134], ["O", "4a", 0.2318, 0.9715, 0.9276], ["O", "4a", 0.2366, 0.6931, 0.0091]], "relaxed_in": "r²SCAN", "starting_structure": "a measured one from the Crystallography Open Database"}, "values": {"refractive_index_at_long_wavelengths": 1.53, "electronic_permittivity": 2.33, "refractive_index_at_589_nm": 1.54, "refractive_index_at_589_nm_by_polarisation": {"along a": 1.54, "along b": 1.54, "along c": 1.53}, "birefringence_at_long_wavelengths": 0.009, "birefringence_at_589_nm": 0.009, "abbe_number": 74, "onset_of_direct_absorption_at_1_per_μm_eV": 7.15, "onset_above_band_gap_eV": 1.37, "onset_of_direct_absorption_at_10_per_μm_eV": 7.91, "direct_absorption_at_589_nm_per_μm": 0, "efficiency_of_an_ideal_solar_cell_0.5_μm_thick_by_direct_absorption_percent": 0.0}, "ground_state": {"method": "r²SCAN", "program": "dft", "energy_above_hull_meV_per_atom": 0, "magnetic_order": "none"}, "notes_on_the_results": {"notes": ["Every transition is moved up by 1.17 eV, which makes the least direct gap 5.77 eV, as in HSE06. That is also its band gap.", "The transition across r²SCAN's least direct gap, at Γ, is forbidden or nearly so: its Kane energy 2|p|²/m is under 0.01 eV. The first transition at that point whose mean Kane energy is 1 eV or more lies 1.85 eV higher.", "Direct absorption that is under 1 per μm, but can still matter in a thick piece, begins at the least direct gap of 5.77 eV.", "Some polarisation reaches 1 per μm at 7.11 eV, and at 7.25 eV all of them do, a spread of 0.14 eV. By axis, it is first reached at 7.11 eV along a, 7.12 eV along b and 7.25 eV along c.", "Up to 13 eV, the mean ε₂, smoothed by 0.1 eV, has peaks of 1.2 at 9.2 eV and 2.2 at 11.8 eV.", "The onsets share the error of HSE06's gap. In our tests on crystals other than halides to which it gave 4 to 6 eV, HSE06 missed 14 measured band gaps by 0.4 eV on average, nearly always too narrow, and 28 edges of absorption by as much, either way."]}, "run_times": {"this_property": ["HSE06 single point with band energies (80 atoms, 4 k-points, bands at 6 k-points): 2.6 min on 32 vCPUs (Intel Xeon).", "r²SCAN single point with independent-particle optics (80 atoms, 18 k-points, 536 bands, k·p interpolation between the k-points): 3.0 min on 16 vCPUs (Intel Xeon).", "r²SCAN single point with independent-particle optics (80 atoms, 18 k-points, 1 k-point for the optics, 157 empty bands): 1.8 min on 16 vCPUs (AMD EPYC).", "Together these used 2.7 vCPU-hours."]}}